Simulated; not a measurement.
{"material": "amorphous SiO₂/largely crystalline HfO₂ with an oxide layer of 75% Mo and 25% Ba", "family": "dipole layers between amorphous silica and largely crystalline hafnia", "design": {"dopant": "Mo", "codopant": "Ba", "share": 25}, "added_cations_1e14_per_cm2": {"Ba": 1.81, "Mo": 5.44}, "method": "Learned potentials made this structure. NEP89 quenched the two films, and PET-MAD relaxed them, and then, with every mass set to 25 u, melted the middle of the stack at 5000 K, held it at 3200 K for 4.5 ps, cooled it to 1400 K in 9 ps and then to 100 K, and relaxed it. r²SCAN at 500 eV (PAW, Γ point, dipole correction) then relaxed it for up to 12 steps, towards 0.12 eV/Å. Atoms tagged 0 stayed where the potentials put them, and those tagged 2 moved as one body. The undoped stacks' and crystalline oxides' values were calculated beforehand in the DFT code, with the same PAW files. A threshold shift is the vacuum step of a blank, which is the same stack with a layer of HfO₂, less this stack's.", "check_against_measurements": "This method missed its check: for six elements, differences between mean shifts were 0.32 V off, where 0.25 was allowed and predicting no change gives 0.44. That supports a large change's direction, and not its size. The other quantities are unchecked. No measured shift was compared for Ba. No measured shift was compared for Mo.", "limits": "There is no silicon channel, gate metal or fixed charge, and the layer was put at the interface by hand. The potentials have no explicit long-range electrostatics. PET-MAD's energies favour large dipoles more than r²SCAN's do, so it probably exaggerates differences between layers. The slab's free faces can set its gap. The melt's height is fixed by an assumed volume for each oxide, which the added thickness mostly repeats.", "note": "This is one small glass. Its step scatters from glass to glass by 0.6 to 1.2 V, depending on the layer, so only the mean of many is a prediction. A state's shares are as the DFT code divides it among the atoms, and another division would give other shares.", "zero_of_the_shifts": "The blank only adds HfO₂ to HfO₂, which should shift nothing, yet its vacuum step lies 0.26 ± 0.05 V from that of the stack with no layer, for an unknown cause. So the zero of these shifts is unsure by about that much, and those from the blank were mostly more negative than the measured ones.", "threshold_shift_of_all_cells_V": {"mean": -0.727, "standard_error": 0.089, "cells": 125, "mean_from_the_stack_with_no_layer": -0.458}, "r2SCAN": {"vacuum_step_hafnia_less_silica_eV": -1.868, "slab_gap_eV": 2.157, "highest_filled_state_shares": {"O": 0.94, "Si": 0.05, "Hf": 0.0, "Mo": 0.0, "Ba": 0.01}, "lowest_empty_state_shares": {"O": 0.35, "Si": 0.0, "Hf": 0.02, "Mo": 0.63, "Ba": 0.0}, "threshold_shift_V": 0.01, "largest_force_left_eV_per_angstrom": 0.102, "dopants": {"Ba": {"effective_coordination_number": 5.37, "oxygen_bond_angstrom": 2.685, "share_of_its_oxygens_on_Si": 0.27, "share_of_its_oxygens_on_Hf": 0.0}, "Mo": {"effective_coordination_number": 4.06, "oxygen_bond_angstrom": 1.793, "share_of_its_oxygens_on_Si": 0.08, "share_of_its_oxygens_on_Hf": 0.48}}, "Si_O_Si_bridges": 46, "oxygens_on_one_Si": 4, "O_O_bonds": 0}, "structure_from_the_learned_potentials": {"cell_angstrom": [10.5, 10.5, 31.0], "elements": "O O Si O Si O O O O O Si Si O O O O O O O Si O O Si O O O O O Si O O O O Si O Si O Si O O Si O O O Si O O O Si O Si Si Si Si Si O O O O O O O O O Si Si Si Si O Si O Si Hf O O O Hf Hf O O O O O O Hf Hf O O O O O O O O O O O O O O O Hf Hf O O Hf Hf O O Hf Hf O O O Hf O O Hf Hf Hf O Hf O O O O O Hf O O Hf Hf O Hf O O O O Hf Hf O O Hf Hf O O Mo Ba O Mo O Mo O O O Mo O O O O O Ba O Mo O O O O Mo O O O", "tags": "0001001101111000001110110011010100000101011001001011111111001111100000001122122121212221211112212222221121111222212211221121211222112111121211121111111111111111111111111111", "positions_angstrom": [[3.497, 2.172, 6.451], [4.709, 10.22, 8.778], [0.591, 2.062, 8.813], [7.455, 2.57, 9.478], [2.102, 1.363, 6.461], [1.678, 7.81, 5.353], [0.826, 2.093, 10.416], [2.329, 2.259, 12.681], [9.574, 1.588, 8.469], [8.652, 0.504, 10.674], [6.968, 4.028, 9.91], [9.431, 5.334, 11.532], [5.688, 3.975, 10.877], [1.025, 2.388, 5.796], [9.637, 4.157, 6.544], [4.038, 8.484, 6.005], [7.383, 0.137, 8.42], [5.687, 0.768, 6.611], [4.812, 8.336, 10.84], [3.602, 2.92, 13.563], [10.296, 6.052, 10.374], [10.448, 8.305, 9.086], [4.567, 1.0, 9.746], [8.168, 4.641, 10.805], [1.365, 6.654, 7.734], [8.922, 6.267, 8.165], [8.231, 7.687, 10.375], [2.325, 7.859, 10.011], [2.509, 8.99, 6.111], [8.869, 9.18, 12.518], [2.26, 10.498, 5.586], [3.123, 0.936, 10.458], [4.19, 7.248, 8.382], [8.236, 1.189, 9.288], [9.948, 6.637, 5.818], [6.011, 10.142, 7.752], [7.526, 5.428, 6.124], [3.875, 7.38, 9.967], [5.747, 3.474, 6.526], [5.031, 9.847, 12.948], [4.978, 2.168, 7.066], [8.96, 6.496, 12.572], [10.408, 4.262, 12.295], [4.911, 2.234, 8.709], [9.001, 5.64, 6.673], [6.646, 7.778, 12.561], [5.216, 6.1, 6.486], [1.629, 1.094, 8.01], [2.308, 2.196, 11.062], [0.963, 3.523, 8.173], [5.084, 8.287, 12.477], [9.437, 7.099, 9.448], [5.656, 0.765, 12.565], [4.187, 4.459, 11.158], [8.144, 7.806, 12.021], [3.919, 4.34, 12.758], [4.066, 7.405, 13.274], [8.306, 3.631, 13.89], [6.573, 4.87, 8.579], [2.074, 9.091, 7.664], [7.232, 0.77, 12.909], [5.633, 1.015, 10.95], [0.943, 8.672, 14.62], [0.329, 3.047, 14.89], [8.606, 0.252, 12.256], [6.244, 4.941, 6.972], [4.938, 7.596, 7.014], [1.471, 7.997, 8.659], [6.199, 8.6, 7.286], [1.042, 6.544, 6.135], [1.518, 5.007, 5.851], [0.704, 3.779, 6.571], [9.831, 8.892, 21.514], [6.369, 5.189, 20.017], [6.4, 6.463, 23.831], [9.9, 3.94, 23.642], [6.314, 3.686, 21.481], [8.149, 5.347, 24.124], [8.145, 9.227, 25.577], [0.942, 0.658, 18.8], [6.399, 3.938, 23.64], [8.185, 10.32, 21.986], [2.899, 6.462, 23.833], [10.423, 5.86, 15.704], [4.649, 5.348, 24.123], [1.148, 0.1, 24.109], [8.152, 6.788, 25.644], [8.107, 4.996, 22.018], [9.898, 1.219, 23.823], [6.28, 2.289, 19.912], [4.852, 7.73, 21.401], [8.418, 1.514, 18.168], [1.131, 7.857, 21.775], [4.646, 9.228, 25.581], [4.649, 6.787, 25.647], [1.228, 5.094, 21.959], [6.396, 9.191, 23.628], [4.647, 3.974, 25.593], [9.899, 6.465, 23.822], [4.647, 1.532, 25.638], [9.899, 9.194, 23.626], [6.4, 7.937, 25.214], [4.56, 6.297, 19.988], [4.602, 2.483, 21.735], [2.899, 9.188, 23.627], [8.198, 6.151, 20.369], [8.043, 1.119, 20.211], [10.017, 1.875, 20.363], [3.005, 4.974, 19.919], [1.148, 5.348, 24.122], [9.899, 7.935, 25.209], [1.15, 3.974, 25.594], [1.148, 1.531, 25.64], [2.589, 7.802, 16.611], [2.899, 7.937, 25.214], [2.898, 1.214, 23.822], [9.866, 4.876, 20.106], [4.725, 0.931, 20.295], [9.899, 2.681, 25.222], [6.398, 2.68, 25.22], [8.002, 9.555, 16.887], [1.164, 6.282, 20.303], [8.147, 3.974, 25.596], [6.443, 10.308, 20.076], [2.897, 3.938, 23.638], [2.792, 7.475, 19.984], [8.164, 1.51, 15.363], [4.647, 0.098, 24.108], [1.144, 6.786, 25.644], [6.398, 1.215, 23.826], [8.676, 8.388, 18.416], [2.99, 3.722, 21.514], [8.148, 1.532, 25.642], [3.004, 8.739, 21.562], [0.837, 10.444, 21.83], [4.626, 5.069, 21.947], [9.915, 7.434, 19.965], [1.147, 9.226, 25.58], [9.89, 3.537, 21.589], [8.148, 0.101, 24.108], [4.516, 10.325, 18.396], [8.06, 2.561, 21.68], [6.564, 8.905, 21.493], [2.898, 2.68, 25.218], [3.212, 3.337, 15.024], [3.935, 5.914, 10.607], [8.816, 0.66, 16.663], [1.987, 2.332, 16.933], [8.193, 7.665, 21.878], [9.802, 2.965, 13.534], [4.732, 7.426, 18.245], [1.353, 1.125, 20.39], [5.238, 9.033, 16.059], [9.178, 9.823, 19.724], [4.868, 1.928, 13.357], [4.171, 8.921, 17.336], [2.631, 10.223, 16.621], [0.057, 0.32, 16.264], [7.142, 7.808, 19.629], [4.757, 10.228, 21.981], [2.851, 2.212, 19.86], [2.324, 6.115, 14.207], [9.765, 1.202, 12.921], [1.251, 9.034, 16.253], [10.074, 3.68, 17.386], [8.606, 6.275, 18.043], [2.852, 10.324, 20.409], [3.068, 3.502, 10.482], [10.121, 5.404, 17.339], [1.281, 2.592, 21.768], [1.092, 5.873, 18.23], [10.476, 8.375, 17.355]]}, "structure_after_r2SCAN": {"cell_angstrom": [10.5, 10.5, 31.0], "elements": "O O Si O Si O O O O O Si Si O O O O O O O Si O O Si O O O O O Si O O O O Si O Si O Si O O Si O O O Si O O O Si O Si Si Si Si Si O O O O O O O O O Si Si Si Si O Si O Si Hf O O O Hf Hf O O O O O O Hf Hf O O O O O O O O O O O O O O O Hf Hf O O Hf Hf O O Hf Hf O O O Hf O O Hf Hf Hf O Hf O O O O O Hf O O Hf Hf O Hf O O O O Hf Hf O O Hf Hf O O Mo Ba O Mo O Mo O O O Mo O O O O O Ba O Mo O O O O Mo O O O", "tags": "0001001101111000001110110011010100000101011001001011111111001111100000001122122121212221211112212222221121111222212211221121211222112111121211121111111111111111111111111111", "positions_angstrom": [[3.497, 2.172, 6.451], [4.709, 10.22, 8.778], [0.591, 2.062, 8.813], [7.454, 2.571, 9.481], [2.102, 1.363, 6.461], [1.678, 7.81, 5.353], [0.825, 2.087, 10.418], [2.327, 2.241, 12.694], [9.574, 1.588, 8.469], [8.64, 0.526, 10.691], [6.943, 4.02, 9.914], [9.385, 5.319, 11.57], [5.655, 3.949, 10.875], [1.025, 2.388, 5.796], [9.637, 4.157, 6.544], [4.038, 8.484, 6.005], [7.383, 0.137, 8.42], [5.687, 0.768, 6.611], [4.793, 8.34, 10.85], [3.608, 2.888, 13.563], [10.258, 6.021, 10.401], [10.448, 8.305, 9.086], [4.578, 1.0, 9.746], [8.116, 4.638, 10.844], [1.365, 6.654, 7.734], [8.922, 6.267, 8.165], [8.233, 7.689, 10.372], [2.324, 7.851, 10.006], [2.509, 8.99, 6.111], [8.922, 9.176, 12.501], [2.26, 10.498, 5.586], [3.14, 0.953, 10.47], [4.19, 7.248, 8.382], [8.236, 1.189, 9.288], [9.948, 6.637, 5.818], [6.011, 10.142, 7.752], [7.526, 5.428, 6.124], [3.873, 7.378, 9.966], [5.747, 3.474, 6.526], [4.968, 9.855, 12.953], [4.978, 2.168, 7.066], [8.908, 6.494, 12.59], [10.292, 4.232, 12.394], [4.911, 2.234, 8.709], [9.001, 5.64, 6.673], [6.66, 7.865, 12.55], [5.216, 6.1, 6.486], [1.629, 1.094, 8.01], [2.302, 2.196, 11.069], [0.963, 3.523, 8.173], [5.084, 8.297, 12.477], [9.441, 7.089, 9.453], [5.657, 0.742, 12.558], [4.168, 4.466, 11.18], [8.153, 7.824, 12.012], [3.918, 4.327, 12.789], [4.139, 7.368, 13.306], [8.327, 3.397, 14.193], [6.573, 4.87, 8.579], [2.074, 9.091, 7.664], [7.227, 0.709, 12.94], [5.652, 0.992, 10.947], [1.287, 8.409, 15.081], [0.398, 2.896, 15.002], [8.614, 0.244, 12.269], [6.244, 4.941, 6.972], [4.938, 7.596, 7.014], [1.471, 7.997, 8.659], [6.199, 8.6, 7.286], [1.042, 6.544, 6.135], [1.518, 5.007, 5.851], [0.704, 3.779, 6.571], [10.227, 8.576, 21.955], [6.749, 4.904, 20.473], [6.804, 6.12, 24.273], [10.304, 3.597, 24.084], [6.711, 3.382, 21.916], [8.554, 5.005, 24.566], [8.55, 8.884, 26.019], [1.358, 0.51, 19.162], [6.804, 3.596, 24.082], [8.585, 10.001, 22.425], [3.304, 6.119, 24.275], [10.81, 5.61, 16.148], [5.054, 5.006, 24.565], [1.552, -0.243, 24.551], [8.557, 6.445, 26.086], [8.516, 4.677, 22.46], [10.303, 0.876, 24.265], [6.688, 1.999, 20.347], [5.21, 7.454, 21.849], [8.788, 1.228, 18.589], [1.505, 7.507, 22.229], [5.051, 8.885, 26.023], [5.054, 6.444, 26.088], [1.623, 4.755, 22.396], [6.801, 8.848, 24.07], [5.052, 3.631, 26.034], [10.304, 6.122, 24.264], [5.052, 1.189, 26.08], [10.304, 8.851, 24.068], [6.805, 7.594, 25.656], [4.963, 6.071, 20.411], [5.01, 2.18, 22.176], [3.304, 8.846, 24.069], [8.593, 5.829, 20.821], [8.441, 0.815, 20.646], [10.42, 1.514, 20.863], [3.424, 4.724, 20.376], [1.553, 5.005, 24.564], [10.304, 7.593, 25.65], [1.554, 3.631, 26.036], [1.553, 1.188, 26.082], [2.918, 7.572, 17.08], [3.304, 7.594, 25.656], [3.303, 0.872, 24.264], [10.262, 4.549, 20.545], [5.121, 0.657, 20.712], [10.304, 2.338, 25.663], [6.803, 2.338, 25.662], [8.303, 9.239, 17.363], [1.561, 5.978, 20.756], [8.552, 3.631, 26.038], [6.83, 10.006, 20.52], [3.302, 3.595, 24.08], [3.162, 7.205, 20.427], [8.303, 1.143, 15.796], [5.052, -0.244, 24.55], [1.549, 6.444, 26.086], [6.803, 0.872, 24.267], [9.007, 8.086, 18.88], [3.404, 3.432, 21.948], [8.553, 1.189, 26.084], [3.336, 8.497, 21.978], [1.34, 10.074, 22.23], [5.031, 4.759, 22.405], [10.294, 7.125, 20.408], [1.552, 8.884, 26.022], [10.299, 3.21, 22.032], [8.553, -0.241, 24.55], [4.974, 10.168, 18.736], [8.456, 2.252, 22.118], [6.942, 8.598, 21.939], [3.303, 2.338, 25.66], [3.259, 3.255, 15.054], [3.954, 5.92, 10.619], [9.072, 0.353, 17.068], [2.192, 2.07, 17.013], [8.586, 7.356, 22.316], [9.837, 2.904, 13.666], [5.087, 7.287, 18.688], [1.782, 0.846, 20.781], [5.48, 8.801, 16.395], [9.567, 9.509, 20.161], [4.891, 1.925, 13.338], [4.504, 8.755, 17.749], [2.93, 10.002, 17.098], [0.321, 0.059, 16.633], [7.486, 7.487, 20.099], [5.114, 9.934, 22.406], [3.281, 1.945, 20.302], [2.737, 6.021, 14.65], [9.763, 1.181, 12.966], [1.569, 8.776, 16.717], [10.473, 3.4, 17.76], [8.983, 5.972, 18.494], [3.26, 10.016, 20.709], [3.035, 3.524, 10.513], [10.506, 5.13, 17.773], [1.705, 2.257, 22.188], [1.472, 5.596, 18.671], [10.793, 8.107, 17.792]]}, "run_times": ["melt and quench of 2 cells with the learned potential PET-MAD, 64 runs (172 atoms): 2,215 to 5,011 s each on 4 vCPUs (AMD EPYC, Intel Xeon).", "r²SCAN relaxation, 128 runs (172 atoms): 112 to 2,247 s each on 16 vCPUs (AMD EPYC, Intel Xeon).", "HSE06 single point, 4 runs (172 atoms): 556 to 752 s each on 16 vCPUs (AMD EPYC, Intel Xeon)."]}